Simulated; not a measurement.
{"compound": "CCl3F3Si", "formula": "CCl3F3Si", "g_per_mol": 203.4, "smiles": "FC(F)(F)[Si](Cl)(Cl)Cl", "crystal": "The start is a measured structure (Woski and Mitzel, 2009, Zeitschrift fuer Naturforschung, Teil B. Anorganische Chemie, Organische Chemie (42,1987-) 64 83; COD 7221523). As it's used here, it's in C2/m and is made of molecules, with 2 CCl3F3Si in a primitive cell.", "method": "Plane-wave PAW DFT in VASP 6.6.1, at 520 eV, without spin–orbit coupling. rev-vdW-DF2 relaxed the crystal, with its cell and in its starting symmetry unless a mode at Γ proved clearly unstable, and the free molecule. r²SCAN-D4, r²SCAN+rVV10 and, in all but the dearest crystals, PBE0-D4 are single points on those structures. The compound is taken to stay this crystal and to evaporate whole: melting, other crystal forms, the loss of a ligand and decomposition weren't calculated, so a value doesn't show that it can be sublimed. Each molecule is in a cube that keeps it over 9 Å from its images, with a dipole correction. The crystal's k-mesh is 3×2×2 for its energies, in a primitive cell of 6.2×7.5×7.5 Å. PBE0's exact exchange is cut off at 7 Å in both phases. No larger or smaller molecule was tried in the vapour. Every method shares rev-vdW-DF2's harmonic vibrations. The crystal has no thermal expansion or disorder, which overstates the entropy of sublimation and the pressure. The gas is ideal, with one conformer and any mirror image. Above its melting point the real pressure is the liquid's, which is lower. The vibrations come from finite differences, of 0.015 Å in the gas and 0.015 Å in the crystal, in a cell of 64 atoms at one k-point, with Phonopy and no dipole–dipole correction. Imaginary modes count as real, and none as under 8 cm⁻¹. By our own approximation, each group that can turn has a weak further spring, so that its entropy tends to a free rotor's and doesn't grow without limit.", "known_errors": ["In a check against measurements, rev-vdW-DF2 met our marks for enthalpies and temperatures, but missed our mark for changes between like compounds. They're mostly halides, carbonyls, cyclopentadienyls and β-diketonates, with no amide or alkoxide. Some vibrations, single points and gases' shapes were redone after its first scores.", "On 69 measured crystals the enthalpy's mean error was 13% in rev-vdW-DF2, 13% in r²SCAN-D4, 19% in r²SCAN+rVV10 and 11% in PBE0-D4, with biases of +8%, +3%, +17% and +3%. Part of that is the measurements', as two of one compound differ by 13% on average, in the 39 that have several. In rev-vdW-DF2 the change between 92 like pairs was off by 14 kJ/mol (81% of its mean size), with the right sign in 40 of the 53 changes of 10 kJ/mol or more.", "On 29, the kelvins at which a measured pressure is reached were off by 8%, 12%, 8% and 12%, in that order of methods, and the pressures by a mean 1.0, 1.6, 1.0 and 1.7 powers of ten. For the 16 metal-organics, hypothetical packings included, log10 of the calculated pressure over the measured one averaged +1.2, +1.9, +0.1 and +2.4, and 9 M(acac)3's entropies of sublimation were 12 to 20% too high, which r²SCAN+rVV10's high enthalpies offset.", "Hypothetical packings were off by 24% in 25 enthalpies and 15% in 6 temperatures, in rev-vdW-DF2. The worst temperature, ZrBr4's, was off by -44%.", "A second DFT program, our DFT code, repeated 44 early crystals' static energies on the same structures. It differed by a mean 1.5% in r²SCAN+rVV10, but was always lower in rev-vdW-DF2: by 4 to 7% for compounds with carbon, and by up to 18% for halides.", "In small crystals, 680 eV (six tested) or finer grids (five) moved the static energies by 0.6% at most. Another 3 Å on the least vacuum and the mesh's least repeat (eleven) moved them by up to 0.3%, or 2% in SbI3. A larger cell for the vibrations moved six crystals' entropies by up to 1.6%, and their lowest optical modes by up to 7%, but in 39 whose first cell had forces of over 0.04 eV/Å it moved the entropy by up to 6%, and in 17 of those a low mode by 10 to 58%. ", "For a random 30 early molecules of over 35 atoms, a longer search of the gas's shapes, from another seed, gained at most 0.6 kJ/mol (0.3% of the static energy). "], "spin": {"net_unpaired_electrons": "0", "about": "No other spin of the crystal's own molecule was calculated."}, "sublimation": [{"change": "CCl3F3Si, crystal → CCl3F3Si, gas", "static_energy_kJ_per_mol": {"rev-vdW-DF2": 49.3, "r²SCAN-D4": 45.5, "r²SCAN+rVV10": 52.0, "PBE0-D4": 49.3, "range": "6.5 kJ/mol, 13% of their mean size"}, "enthalpy_at_298_K_kJ_per_mol": {"rev-vdW-DF2": 44.4, "r²SCAN-D4": 40.6, "r²SCAN+rVV10": 47.1, "PBE0-D4": 44.4, "range": "6.5 kJ/mol, 15% of their mean size"}, "entropy_at_298_K_and_1_bar_J_per_mol_K": 166, "zero_point_change_kJ_per_mol": -1.6}], "vapour_pressure_over_the_crystal": {"°C": [-125, -75, -25, 25], "log10_Pa": {"r²SCAN-D4": [-0.9, 2.9, 5.1, 6.6], "r²SCAN+rVV10": [-3.2, 1.2, 3.7, 5.4]}, "K_at_which_it_is_133_Pa_(1_Torr)": {"rev-vdW-DF2": 202, "r²SCAN-D4": 186, "r²SCAN+rVV10": 214, "PBE0-D4": 202, "range": "28 K, 14% of their mean size"}}, "parts_of_the_first_static_energy_kJ_per_mol": {"parting_the_rigid_molecules_in_rev-vdW-DF2": 49.4, "their_relaxing_in_the_gas_in_rev-vdW-DF2": -0.1, "the_D4_term_of_r²SCAN-D4": 29.7, "the_D4_term_of_PBE0-D4": 55.3}, "in_rev-vdW-DF2": {"mean_bonds_Å": {"measured": {"Si–Cl": 1.998, "Si–C": 1.93}, "relaxed_crystal": {"Si–Cl": 2.027, "Si–C": 1.935}, "gas": {"Si–Cl": 2.028, "Si–C": 1.935}}, "crystal": {"density_g_per_cm3": 2.017, "short_contacts_between_molecules_Å": {"Cl···F": 3.25, "F···F": 3.01, "Cl···Cl": 3.76}, "lowest_optical_modes_at_Γ_cm-1": "22 34 38 38 45 46 46 51 51 64 68 100", "space_group": "C2/m", "hall_symbol": "-C 2y", "cell_Å_and_degrees": [11.754, 9.252, 6.168, 90.0, 92.77, 90.0], "fractional_sites": "Cl 0.6679 0.5000 0.3494; Cl 0.1235 0.1814 0.8072; Si 0.6888 0.5000 0.6777; F 0.8721 0.5000 0.9718; F 0.9036 0.6190 0.6711; C 0.8508 0.5000 0.7509"}, "gas": {"CCl3F3Si": {"search": "The learned potential OrbMol-v2 relaxed 16 shaken starts, with any groups turned, and no other isomer tried. DFT relaxed the shape that it has in the crystal's start, and the potential's lowest. They ended within 0.3 kJ/mol.", "dipole_D": 1.4, "symmetry_within_0.3_Å": {"symmetry_number": 3}, "lowest_modes_cm-1": "40 95 95 163 163 170 261 261 343 490 490 509", "structure_Å": "Cl 1.775 0.706 -1.130; Cl -1.495 1.379 -0.888; Cl -0.458 -1.784 -1.237; Si -0.026 0.044 -0.472; F -1.100 -0.579 1.981; F 0.370 1.060 2.051; F 1.052 -1.022 1.822; C 0.080 -0.134 1.451"}}}, "run_times": ["r²SCAN single point on a molecule, to choose its spin, in VASP (8 atoms): 35 s on 16 vCPUs (AMD EPYC).", "rev-vdW-DF2 relaxation of a crystal and its cell in VASP (16 atoms): 97 s on 16 vCPUs (AMD EPYC).", "rev-vdW-DF2 force constants of a crystal by finite differences in VASP (64 atoms): 571 s on 16 vCPUs (AMD EPYC).", "phonons and free energies from the force constants, in Phonopy (16 atoms): 3 s on 4 vCPUs (AMD EPYC).", "single points on a crystal, up to r²SCAN+rVV10, in VASP (16 atoms): 60 s on 16 vCPUs (AMD EPYC).", "single points on a crystal, up to PBE0, in VASP (16 atoms): 245 s on 16 vCPUs (AMD EPYC).", "rev-vdW-DF2 single point on a molecule in its crystal's shape, in VASP (8 atoms): 65 s on 16 vCPUs (AMD EPYC).", "a search of a molecule's shapes, with the learned potential OrbMol-v2 (8 atoms): 17 s on 8 vCPUs (AMD EPYC).", "rev-vdW-DF2 relaxation of a molecule in VASP, 2 runs (8 atoms): 224 to 597 s each on 16 vCPUs (AMD EPYC, Intel Xeon).", "rev-vdW-DF2 force constants of a molecule by finite differences in VASP (8 atoms): 697 s on 16 vCPUs (AMD EPYC).", "single points on a molecule, up to r²SCAN+rVV10, in VASP (8 atoms): 185 s on 16 vCPUs (AMD EPYC).", "single points on a molecule, up to PBE0, in VASP (8 atoms): 78 s on 16 vCPUs (AMD EPYC)."]}